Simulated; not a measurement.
{"formula": "La5Y3As8", "space_group": "R-3m", "property": "electric field gradients and quadrupole couplings", "method": {"name": "r²SCAN+rVV10", "program": "dft", "known_error": "In our tests on 74 crystals, 83 quadrupole couplings of various elements lay typically 10% from the measured ones, and within 25% four times in five, though small ones can be far off."}, "notes": ["The gradients are for atoms at rest. Vzz is the tensor's principal value of largest size. A coupling is the size of eQVzz/h, for the isotope's tabulated quadrupole moment Q (Stone, IAEA, INDC(NDS)-0833, 2021). A site's number counts its element's sites in the structure's order.", "At La1, La2, La3 and Y, a coarser mesh of k-points may change the gradient by up to a quarter, or by 0.04 × 10²¹ V/m² where it is small."], "caution": "Some of these results are doubtful; see the notes after them.", "values": {"sites": {"La1": {"Vzz_1e21_V_per_m2": 0.12, "asymmetry": 0.0, "isotope": "139La", "quadrupole_coupling_size_MHz": 0.612, "highest_NQR_line_MHz": 0.131}, "La2": {"Vzz_1e21_V_per_m2": -0.16, "asymmetry": 0.0, "isotope": "139La", "quadrupole_coupling_size_MHz": 0.813, "highest_NQR_line_MHz": 0.174}, "La3": {"Vzz_1e21_V_per_m2": 0.17, "asymmetry": 0.32, "isotope": "139La", "quadrupole_coupling_size_MHz": 0.827, "highest_NQR_line_MHz": 0.175}, "Y": {"Vzz_1e21_V_per_m2": 0.28, "asymmetry": 0.1}, "As1": {"Vzz_1e21_V_per_m2": 0.0}, "As2": {"Vzz_1e21_V_per_m2": -2.14, "asymmetry": 0.0, "Vzz_axis": "towards a neighbouring La", "isotope": "75As", "quadrupole_coupling_size_MHz": 16.1, "highest_NQR_line_MHz": 8.04}}}, "structure": {"cell": {"a": 8.542, "c": 20.905}, "sites": [["La", "3a", 0, 0, 0], ["La", "3b", 0, 0, 0.5], ["La", "9d", 0.5, 0, 0.5], ["Y", "9e", 0.5, 0, 0], ["As", "6c", 0, 0, 0.2543], ["As", "18h", 0.1636, 0.8364, 0.5864]], "relaxed_in": "r²SCAN+rVV10", "starting_structure": "a calculated one from the Alexandria database"}, "ground_state": {"method": "r²SCAN+rVV10", "program": "dft", "energy_above_hull_meV_per_atom": 18, "magnetic_order": "none"}, "notes_on_the_results": {"notes": ["By Löwdin's projections, As2's p orbital along the axis of Vzz holds 1.32 electrons, and the two across it 1.34 each on average. These counts move charge from anions to cations, so they compare only between sites with like neighbours, and to about 0.03 electron. In our tests an imbalance of under 0.2 electron followed the gradient poorly.", "At As1, Vzz is under 0.005 in size, and is counted as zero.", "The remaining notes are on the crystal's structure and ground state.", "The ground state's bands, in r²SCAN+rVV10, touch or overlap only slightly, and that functional can close a real gap."]}, "run_times": {"this_property": ["r²SCAN+rVV10 single point with electric field gradients, 2 runs (16 atoms): 15 s (6×6×6 k-mesh) and 19 s (432 k-points) on 16 vCPUs (AMD EPYC).", "r²SCAN+rVV10 single point (16 atoms, 6×6×6 k-mesh): 21 s on 16 vCPUs (AMD EPYC).", "Together these used 15 vCPU-minutes."]}}